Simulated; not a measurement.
{"formula": "SrMg", "space_group": "Pm-3m", "property": "plasma frequency and Fermi velocity", "method": {"name": "r²SCAN", "program": "The DFT code and BoltzTraP2 26.3.1", "known_error": "In our tests on 28 metals, its plasma frequencies missed the measured ones by 13% in the median and were mostly too high, most of all in the magnets Fe and FeSn, at 1.7 and 2.6 times the measured."}, "notes": ["BoltzTraP2 interpolated the bands from 110 irreducible k-points. The sums over the Fermi surface are at 300 K, without spin–orbit coupling. The plasma frequency is Drude's, unscreened. All electrons are taken to have one mean free path λ, which isn't calculated. Correlations that make electrons heavier are left out."], "structure": {"cell": {"a": 4.197}, "sites": [["Sr", "1a", 0, 0, 0], ["Mg", "1b", 0.5, 0.5, 0.5]], "relaxed_in": "r²SCAN", "starting_structure": "a calculated one from the Materials Project"}, "values": {"plasma_frequency_eV": 4.65, "rms_fermi_velocity_1e5_m_per_s": 5.86, "resistivity_times_mean_free_path_1e-16_ohm_m2": 14.7}, "ground_state": {"method": "r²SCAN", "program": "dft", "energy_above_hull_meV_per_atom": 37, "magnetic_order": "none"}, "notes_on_the_results": {"notes": ["On their own k-mesh, these sums have 0.89 states per eV and atom at the Fermi level.", "The remaining notes are on the crystal's structure and ground state.", "The crystal's relaxation began in space group Pmma with 4 atoms in the primitive cell, and ended within 0.03 Å of the higher symmetry of space group Pm-3m."]}, "run_times": {"this_property": ["r²SCAN single point with band energies, 3 runs (2 atoms, 686 k-points): from 7 s (bands at 56 k-points) to 11 s (bands at 320 k-points) on 4 vCPUs (Intel Xeon), summing to 26 s.", "BoltzTraP2, band interpolation and Boltzmann transport, 2 runs (2 atoms, 2 bands): 7 s (56 irreducible k-points) and 8 s (110 irreducible k-points) on 4 vCPUs (AMD EPYC).", "Together these used 2.7 vCPU-minutes."]}}